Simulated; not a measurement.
{"formula": "YIrGa6", "space_group": "P4/mmm", "property": "plasma frequency and Fermi velocity", "method": {"name": "r²SCAN", "program": "The DFT code and BoltzTraP2 26.3.1", "known_error": "In our tests on 28 metals, its plasma frequencies missed the measured ones by 13% in the median and were mostly too high, most of all in the magnets Fe and FeSn, at 1.7 and 2.6 times the measured."}, "notes": ["BoltzTraP2 interpolated the bands from 864 irreducible k-points. The sums over the Fermi surface are at 300 K, without spin–orbit coupling. The plasma frequency is Drude's, unscreened. All electrons are taken to have one mean free path λ, which isn't calculated. Correlations that make electrons heavier are left out."], "values": {"plasma_frequency_eV": 5.33, "rms_fermi_velocity_1e5_m_per_s": 8.31, "resistivity_times_mean_free_path_1e-16_ohm_m2": 15.0, "lowest_plasma_frequency_eV": 4.98, "highest_plasma_frequency_eV": 5.5, "resistivity_times_mean_free_path_along_best_axis_1e-16_ohm_m2": 13.9, "resistivity_times_mean_free_path_along_worst_axis_1e-16_ohm_m2": 17.8}, "structure": {"cell": {"a": 4.186, "c": 8.303}, "sites": [["Y", "1a", 0, 0, 0], ["Ir", "1b", 0, 0, 0.5], ["Ga", "2h", 0.5, 0.5, 0.1437], ["Ga", "4i", 0, 0.5, 0.3292]], "relaxed_in": "r²SCAN", "starting_structure": "a calculated one from the Alexandria database"}, "ground_state": {"method": "r²SCAN", "program": "dft", "energy_above_hull_meV_per_atom": 60, "magnetic_order": "none"}, "notes_on_the_results": {"notes": ["The plasma frequency is 5.50 eV in the ab plane and 4.98 along c, with a root mean square of 5.33. On their own k-mesh, these sums have 0.29 states per eV and atom at the Fermi level.", "The resistivity times λ is 13.9 × 10⁻¹⁶ Ω m² in the ab plane and 17.8 along c, with a harmonic mean of 15.0."]}, "run_times": {"this_property": ["r²SCAN single point with band energies, 2 runs (8 atoms, 294 k-points): 11 s (bands at 147 k-points) and 13 s (bands at 60 k-points) on 4 vCPUs (AMD EPYC).", "r²SCAN single point with band energies, 5 runs (8 atoms, 294 k-points): from 7 s (bands at 320 k-points) to 12 s (bands at 864 k-points) on 16 vCPUs (AMD EPYC), summing to 46 s.", "BoltzTraP2, band interpolation and Boltzmann transport, 4 runs (8 atoms, 4 bands): from 8 s (60 irreducible k-points) to 17 s (864 irreducible k-points) on 4 vCPUs (AMD EPYC), summing to 48 s.", "Together these used 17 vCPU-minutes."]}}